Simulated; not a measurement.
{"formula": "BaSr3Si2", "space_group": "Pmc2_1", "property": "phonon spectrum", "method": {"name": "harmonic phonons by finite displacements in r²SCAN", "program": "The DFT code for the forces and phonopy 4.13 for the interpolation, with our own scripts for the force constants and sums", "known_error": "In our tests of r²SCAN on insulators without moments, the highest optical frequency at Γ, without any longitudinal shift, was typically 1.3% from the measured one (91 crystals) and the entropy at 298 K 1.2% (62), with nine in ten within about 6 and 4%, but one soft polar mode was 30% too low."}, "notes": ["The force constants are from frozen waves at 8 distinct wavevectors, on a superlattice that is at least 10 Å across.", "The LO–TO splitting is from Born charges and ε∞ found by perturbation theory with r²SCAN.", "The optical frequencies at Γ are without the shift of the longitudinal modes.", "The sums over the modes are given whether or not the crystal survives to each temperature, and leave out anharmonicity and thermal expansion.", "An instability between the calculated wavevectors could be missed, as could a weak one to a uniform strain.", "The Debye temperature is that of a Debye spectrum with the same mean frequency, and can lie far from the usual one, which rests on the sound waves.", "The dispersion's lines are in the reciprocal axes of the conventional cell, and run from Γ up to the wave that doubles the primitive cell. A point with * is interpolated, which is least sure for the lowest branches, and can make a real mode imaginary. At ζ = 0 the longitudinal modes have their shift for that direction.", "Wavevectors q are in the reciprocal axes of the conventional cell."], "caution": "The crystal's structure or ground state is in some doubt; see the notes after the results.", "values": {"has_imaginary_modes": false, "highest_frequency_cm-1": 245, "optical_frequencies_at_gamma_cm-1": [52, 53, 58, 58, 59, 70, 73, 74, 83, 84, 90, 91, 93, 102, 104, 111, 118, 120, 121, 125, 133, 164, 170, 170, 173, 173, 180, 187, 193, 203, 204, 228, 230], "highest_longitudinal_frequency_at_gamma_cm-1": 245, "frequencies_at_zone_boundary_cm-1": {"q = (0, 1/2, 0)": [31, 34, 35, 37, 52, 56, 66, 70, 71, 72, 75, 75, 78, 85, 95, 96, 106, 106, 110, 116, 117, 118, 123, 129, 166, 166, 170, 171, 180, 187, 190, 195, 211, 216, 235, 245], "q = (0, 0, 1/2)": [35, 35, 46, 46, 51, 51, 60, 60, 68, 68, 75, 75, 82, 82, 92, 92, 97, 97, 113, 113, 114, 114, 133, 133, 170, 170, 170, 170, 184, 184, 196, 196, 216, 216, 231, 231], "q = (1/2, 1/2, 0)": [35, 45, 45, 46, 54, 60, 64, 69, 72, 74, 75, 80, 85, 91, 97, 98, 109, 115, 115, 117, 125, 129, 129, 136, 171, 172, 172, 179, 184, 186, 201, 201, 201, 212, 218, 226], "q = (1/2, 0, 0)": [36, 46, 50, 52, 54, 58, 61, 62, 65, 67, 71, 81, 94, 95, 97, 101, 110, 115, 117, 120, 120, 124, 133, 141, 171, 173, 174, 180, 181, 192, 195, 202, 206, 215, 216, 222], "q = (1/2, 0, 1/2)": [40, 40, 44, 44, 62, 62, 64, 64, 67, 67, 77, 77, 87, 87, 88, 88, 111, 111, 112, 112, 132, 132, 138, 138, 166, 166, 171, 171, 192, 192, 205, 205, 207, 207, 218, 218], "q = (1/2, 1/2, 1/2)": [40, 40, 44, 44, 61, 61, 62, 62, 69, 69, 77, 77, 90, 90, 92, 92, 108, 108, 108, 108, 134, 134, 136, 136, 167, 167, 171, 171, 185, 185, 202, 202, 209, 209, 221, 221], "q = (0, 1/2, 1/2)": [45, 45, 46, 46, 50, 50, 57, 57, 68, 68, 77, 77, 86, 86, 94, 94, 102, 102, 112, 112, 116, 116, 119, 119, 170, 170, 170, 170, 184, 184, 188, 188, 220, 220, 235, 235]}, "dispersion_cm-1": {"(ζ, 0, 0)": {"ζ = 0": [0, 0, 0, 52, 53, 58, 58, 59, 70, 73, 74, 83, 90, 91, 93, 98, 102, 104, 111, 119, 120, 122, 125, 133, 164, 170, 173, 173, 176, 187, 193, 203, 204, 227, 228, 230], "ζ = 1/4*": [33, 38, 44, 52, 52, 53, 55, 60, 62, 76, 78, 81, 88, 89, 95, 100, 109, 113, 115, 116, 123, 127, 130, 131, 167, 172, 173, 177, 187, 190, 191, 199, 200, 222, 222, 226], "ζ = 1/2": [36, 46, 50, 52, 54, 58, 61, 62, 65, 67, 71, 81, 94, 95, 97, 101, 110, 115, 117, 120, 120, 124, 133, 141, 171, 173, 174, 180, 181, 192, 195, 202, 206, 215, 216, 222]}, "(0, ζ, 0)": {"ζ = 0": [0, 0, 0, 52, 53, 58, 59, 60, 70, 73, 74, 83, 84, 90, 91, 93, 102, 104, 114, 119, 120, 121, 125, 133, 164, 170, 170, 173, 177, 180, 187, 200, 204, 224, 230, 245], "ζ = 1/4*": [18, 18, 32, 44, 50, 55, 63, 65, 71, 72, 74, 80, 84, 85, 94, 96, 104, 106, 111, 115, 119, 120, 122, 133, 164, 169, 170, 171, 180, 183, 187, 198, 207, 220, 233, 245], "ζ = 1/2": [31, 34, 35, 37, 52, 56, 66, 70, 71, 72, 75, 75, 78, 85, 95, 96, 106, 106, 110, 116, 117, 118, 123, 129, 166, 166, 170, 171, 180, 187, 190, 195, 211, 216, 235, 245]}, "(0, 0, ζ)": {"ζ = 0": [0, 0, 0, 52, 55, 58, 58, 59, 70, 73, 74, 83, 84, 91, 93, 94, 102, 104, 111, 119, 120, 121, 125, 133, 170, 170, 172, 173, 180, 187, 193, 203, 204, 218, 228, 234], "ζ = 1/4*": [20, 25, 33, 48, 53, 54, 59, 60, 68, 70, 72, 82, 84, 91, 92, 96, 96, 104, 107, 115, 117, 119, 129, 133, 170, 170, 170, 172, 181, 186, 192, 201, 210, 218, 229, 233], "ζ = 1/2": [35, 35, 46, 46, 51, 51, 60, 60, 68, 68, 75, 75, 82, 82, 92, 92, 97, 97, 113, 113, 114, 114, 133, 133, 170, 170, 170, 170, 184, 184, 196, 196, 216, 216, 231, 231]}}, "density_of_states": {"bin_width_cm-1": 20, "percent_of_modes": [0, 4, 14, 14, 12, 14, 9, 0, 11, 10, 7, 5, 0]}, "mean_frequency_cm-1": 120, "mean_frequency_by_element_cm-1": {"Ba": 69, "Sr": 96, "Si": 182}, "debye_temperature_of_the_mean_frequency_K": 231, "widest_gap_cm-1": 23, "branch_groups": [{"branches": 24, "range_cm-1": [0, 141], "kinetic_energy_percent": {"Sr": 69, "Ba": 25}}, {"branches": 12, "range_cm-1": [164, 245], "kinetic_energy_percent": {"Si": 88, "Sr": 11}}], "zero_point_energy_meV_per_atom": 22.3, "vibrational_free_energy_meV_per_atom": {"50 K": 21, "100 K": 14, "200 K": -13, "298 K": -51, "600 K": -214, "1000 K": -489}, "vibrational_entropy_J_per_K_mol_atoms": {"50 K": 7.3, "100 K": 18.0, "200 K": 32.9, "298 K": 42.4, "600 K": 59.5, "1000 K": 72.2}, "isochoric_heat_capacity_J_per_K_mol_atoms": {"50 K": 11.6, "100 K": 19.1, "200 K": 23.2, "298 K": 24.1, "600 K": 24.7, "1000 K": 24.9}, "isochoric_specific_heat_at_298_K_J_per_g_K": 0.317, "mean_on_site_force_constant_N_per_m": {"Ba": 46, "Sr": 56, "Si": 58}, "rms_displacement_along_one_axis_at_298_K_Å": {"Ba": 0.132, "Sr": 0.13, "Si": 0.121}, "rms_displacement_along_one_axis_at_0_K_Å": {"Ba": 0.045, "Sr": 0.049, "Si": 0.061}, "rms_displacement_by_axis_at_298_K_Å": {"Ba": {"a": 0.139, "b": 0.131, "c": 0.124}, "Sr": {"a": 0.132, "b": 0.123, "c": 0.135}, "Si": {"a": 0.121, "b": 0.117, "c": 0.124}}}, "structure": {"cell": {"a": 5.198, "b": 9.618, "c": 8.353}, "sites": [["Ba", "2a", 0, 0.0756, 0], ["Sr", "2a", 0, 0.3314, 0.3726], ["Sr", "2b", 0.5, 0.174, 0.6678], ["Sr", "2b", 0.5, 0.4254, 0.0439], ["Si", "2a", 0, 0.3547, 0.7589], ["Si", "2b", 0.5, 0.1516, 0.2786]], "relaxed_in": "r²SCAN", "starting_structure": "a calculated one from the Alexandria database"}, "ground_state": {"method": "r²SCAN", "program": "dft", "energy_above_hull_meV_per_atom": 4, "magnetic_order": "none"}, "notes_on_the_results": {"notes": ["The zone's boundary is listed only where a wave doubles the cell. The softest mode there has 54% of its kinetic energy on Ba and 36% on Sr, and moves the atoms mostly along a. Ba moves furthest.", "The remaining notes are on the crystal's structure and ground state.", "In r²SCAN, a gap as narrow as this crystal's is often half the real one, or less."]}, "run_times": {"this_property": ["r²SCAN single point (12 atoms, 192 k-points): 54 s on 4 vCPUs (AMD EPYC).", "r²SCAN single point, 98 runs: from 23 s (12 atoms, 192 k-points) to 65 s (24 atoms, 96 k-points) on 16 vCPUs (AMD EPYC), summing to 75 min.", "r²SCAN DFPT permittivity and Born charges with their ground state (12 atoms, 90 k-points, further k-points of its own for the field's response): 90 s on 16 vCPUs (AMD EPYC).", "phonopy, phonon spectrum and thermal properties from given force constants (12 atoms): 3 s on 4 vCPUs (AMD EPYC).", "phonopy, phonon density of states from given force constants (12 atoms): 2 s on 4 vCPUs (AMD EPYC).", "phonopy, phonon dispersion from given force constants (12 atoms): 2 s on 4 vCPUs (AMD EPYC).", "Together these used 21 vCPU-hours."]}}